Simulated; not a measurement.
{"formula": "Ni3AlB", "space_group": "P6_3/mmc", "property": "optical response and colour of a metal", "method": {"name": "r²SCAN", "program": "dft", "known_error": "In our tests on 21 metals, its reflectance near 633 nm missed the measured one by 4 percentage points in the median, but by 19 to 28 in copper, TiN and AuAl₂, and in an earlier test by 38 in VN."}, "notes": ["The spectrum is that of independent particles, without local fields or spin–orbit coupling. The free electrons' damping isn't calculated, but taken as 0.1 eV. The transitions between bands are smeared by 0.1 eV, and their lifetimes, which would smooth peaks and dips, are left out.", "A reflectance is a flat surface's at normal incidence, and the colour is that of its mirror reflection in daylight. They and ε are means over polarisations. The film is free-standing and has that mean ε, and the sunlight is AM1.5G. The sphere is far smaller than the wavelength, and a value for a range is a mean over photon energy. The dip is the lowest clear local minimum from 390 to 750 nm, and its place is only rough.", "The lowest plasmon is taken as the first energy at which ε₁ rises through zero with an ε₂ under 2, or under 5 if that zero is sharp. The strongest peak of energy loss can lie far higher. Over 8 eV ε₁ often grazes zero, so the plasmon can be many eV wide, and another zero could have counted. Its energy hasn't been tested against measurement."], "values": {"unscreened_plasma_energy_of_free_electrons_eV": 4.36, "polarisation_of_plasmon_and_onset": "none, as they are those of the mean ε", "lowest_plasmon_eV": 17.44, "interband_onset_eV": null, "reflectance_percent": {"450 nm": 41, "550 nm": 33, "633 nm": 47, "650 nm": 50}, "permittivity_at_633_nm": {"ε1": -2.6, "ε2": 8.4}, "dip_in_reflectance": {"wavelength_nm": 560, "reflectance_percent": 33}, "interband_ε2": {"0.5 eV": 51, "0.75 eV": 38, "1 eV": 39, "1.25 eV": 29, "1.5 eV": 16, "2 eV": 7.8, "3 eV": 9.9, "5 eV": 7.2}, "plasmonic_quality_−ε1/ε2_at_633_nm": 0.32, "colour_CIELAB": {"L*": 67, "a*": 9, "b*": -5, "C*": 10}, "sunlight_absorbed_by_an_opaque_piece_percent": 44, "daylight_through_a_10_nm_film_percent": 45, "width_of_hyperbolic_range_eV": 0.0, "absorption_of_a_small_sphere_in_water_um2_per_um3": {"400 to 700 nm": 21, "700 to 1350 nm": 6.5}, "mean_interband_ε2_from_800_to_2500_nm": 34}, "structure": {"cell": {"a": 5.404, "c": 4.066}, "sites": [["Ni", "6h", 0.8187, 0.6374, 0.25], ["Al", "2c", "1/3", "2/3", 0.25], ["B", "2a", 0, 0, 0]], "relaxed_in": "r²SCAN", "starting_structure": "a calculated one from the Alexandria database"}, "ground_state": {"method": "r²SCAN", "program": "dft", "energy_above_hull_meV_per_atom": 101, "magnetic_order": "none"}, "notes_on_the_results": {"notes": ["The free electrons' plasma energy is 4.36 eV (4.3 across c and 4.4 along c). The mean ε₁ first rises through zero at 2.09 eV, but with an ε₂ of 7.6 that is too damped to count as a plasmon. The lowest zero that is sharp, or has little loss, is the plasmon at 17.44 eV.", "Up to 8 eV, the mean ε₂ of the transitions between bands has local peaks of 12 at 2.6 eV and 11 at 5.8 eV. It is already over 1 at 0.3 eV, the lowest energy that is looked at, so no onset is given. A clear window, in which it stays under 1 just above the plasmon, is looked for only where the plasmon lies under 5 eV.", "At 633 nm, depending on the polarisation, it reflects 50% across c and 41% along c, a contrast of 9 points.", "Between 0.5 and 5 eV, a small sphere of it in water absorbs with its most prominent peak at 2.02 eV, where its cross-section for each volume is 25 μm² per μm³ and ε is −0.24 + 6.9i for the polarisation that absorbs most. By 5 eV that cross-section has risen further, to 41. The sphere's plasmon needs ε₁ near −3.5 and a small ε₂.", "From 5.80 eV to 7.12 eV, ε₁ is negative for one polarisation and positive for another, and that is the widest of several such stretches. But to count as hyperbolic it has to be larger in size than ε₂ in both, and no such range is 0.05 eV wide. Within that stretch it comes nearest at 6.92 eV, where ε is −2.1 + 6.0i across c and 3.6 + 8.8i along c."]}, "run_times": {"this_property": ["r²SCAN single point with independent-particle optics (10 atoms, 704 k-points, 127 bands, k·p interpolation between the k-points): 87 s on 4 vCPUs (AMD EPYC)."]}}